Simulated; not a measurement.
{"formula": "Sr2CuAl2", "space_group": "Immm", "property": "plasma frequency and Fermi velocity", "method": {"name": "r²SCAN", "program": "The DFT code and BoltzTraP2 26.3.1", "known_error": "In our tests on 28 metals, its plasma frequencies missed the measured ones by 13% in the median and were mostly too high, most of all in the magnets Fe and FeSn, at 1.7 and 2.6 times the measured."}, "notes": ["BoltzTraP2 interpolated the bands from 2189 irreducible k-points. The sums over the Fermi surface are at 300 K, without spin–orbit coupling. The plasma frequency is Drude's, unscreened. All electrons are taken to have one mean free path λ, which isn't calculated. Correlations that make electrons heavier are left out."], "structure": {"cell": {"a": 4.509, "b": 5.558, "c": 10.468}, "sites": [["Sr", "4i", 0, 0, 0.3089], ["Cu", "2b", 0, 0.5, 0.5], ["Al", "4g", 0, 0.2363, 0]], "relaxed_in": "r²SCAN", "starting_structure": "a calculated one from the Alexandria database"}, "values": {"plasma_frequency_eV": 3.57, "rms_fermi_velocity_1e5_m_per_s": 4.51, "resistivity_times_mean_free_path_1e-16_ohm_m2": 19.6, "lowest_plasma_frequency_eV": 2.16, "highest_plasma_frequency_eV": 4.15, "resistivity_times_mean_free_path_along_best_axis_1e-16_ohm_m2": 15.1, "resistivity_times_mean_free_path_along_worst_axis_1e-16_ohm_m2": 43.1}, "ground_state": {"method": "r²SCAN", "program": "dft", "energy_above_hull_meV_per_atom": 101, "magnetic_order": "none"}, "notes_on_the_results": {"notes": ["The plasma frequency is 4.15 eV along a, 4.03 along b and 2.16 along c, with a root mean square of 3.57. On their own k-mesh, these sums have 0.63 states per eV and atom at the Fermi level.", "The resistivity times λ is 15.1 × 10⁻¹⁶ Ω m² along a, 15.7 along b and 43.1 along c, with a harmonic mean of 19.6."]}, "run_times": {"this_property": ["r²SCAN single point with band energies, 2 runs (5 atoms, 360 k-points): 8 s (bands at 110 k-points) and 13 s (bands at 298 k-points) on 4 vCPUs (AMD EPYC).", "r²SCAN single point with band energies, 5 runs (5 atoms, 360 k-points): from 7 s (bands at 320 k-points) to 25 s (bands at 2,189 k-points) on 16 vCPUs, summing to 84 s.", "BoltzTraP2, band interpolation and Boltzmann transport, 4 runs (5 atoms, 5 bands): from 6 s (110 irreducible k-points) to 33 s (2,189 irreducible k-points) on 4 vCPUs (AMD EPYC), summing to 53 s.", "Together these used 27 vCPU-minutes."]}}